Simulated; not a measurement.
{"formula": "Ag3CuS2", "space_group": "I4_1/amd", "property": "relaxed structure and ground state", "method": {"name": "r²SCAN+D4", "program": "dft", "in_general": "The crystal is relaxed with density functional theory in a plane-wave PAW code, using r²SCAN+D4, with spin. That is r²SCAN, a meta-GGA functional, with the D4 correction for dispersion forces. DFT starts from a learned potential's guess (PET-MAD or PET-OMat) where that lies near the starting structure, and from the starting structure too where the guess goes far. A few collinear magnetic orders are tried wherever a moment survives, and the relaxation keeps the starting symmetry unless such an order lowers it. All this is at 0 K, for perfectly ordered crystals, without zero-point energy, spin–orbit coupling or a Hubbard U. D4 adds an attraction between pairs of atoms, whose strength goes by their elements, their numbers of neighbours and their estimated charges, and a term for triples. For many elements the pairs' strength can change abruptly with the number of neighbours, which put steps of up to 40 meV per atom in the energies of their measured crystals as we scaled the cells. Such steps turned up with Be, Na, Mg, K, Ca, Cr, Mn, Fe, Co, Ni, Rb, Sr, Tc, Ru, Pd, In, Sn, Cs, Ba, Eu, Re, Os, Tl and Pb, though seldom with some of them. Smaller ones, of up to about 7 meV per atom, also turned up with some of the other elements, most often Mo and W."}, "values": {"volume_Å3_per_atom": 17.69, "density_g_per_cm3": 7.06, "formation_energy_eV_per_atom": -0.131, "band_gap_eV": 0.32, "least_direct_gap_eV": 0.36, "magnetic_order": "none"}, "structure": {"origin_choice": 2, "cell": {"a": 8.226, "c": 12.549}, "sites": [["Ag", "8c", 0, 0, 0], ["Ag", "16g", 0.3152, 0.5652, 0.875], ["Cu", "8e", 0, 0.25, 0.2273], ["S", "16h", 0, -0.0113, 0.2159]], "relaxed_in": "r²SCAN+D4", "starting_structure": "a measured one from the Crystallography Open Database", "before_relaxation": {"space_group": "I4_1/amd", "origin_choice": 2, "cell": {"a": 8.671, "c": 11.757}, "sites": [["Ag", "8c", 0, 0, 0], ["Ag", "16g", 0.3119, 0.5619, 0.875], ["Cu", "8e", 0, 0.25, 0.2153], ["S", "16h", 0, 0.001, 0.2125]]}}, "measured": ["Measured at an unlisted temperature: a = 8.671 Å and c = 11.757 Å (Baker et al., Australian Journal of Chemistry, 1992; COD 9012598). The relaxed volume is 3.9% smaller. In the measured cell, the relaxed fractional coordinates put every atom within 0.15 Å of its measured place. One Ag atom's 2 nearest Cu in the measured crystal lie at a mean of 2.97 Å, and in the relaxed one the same atoms lie at a mean of 2.84 Å. One Ag atom's 4 nearest Ag in the measured crystal lie at a mean of 3.13 Å, and in the relaxed one the same atoms lie at a mean of 3.20 Å. Either the calculation or the measurement may be at fault, since published coordinates are often much less sure than the cell."], "notes_on_the_results": {"notes": ["Relaxed Ag₃CuS₂: space group I4_1/amd, 24 atoms in the primitive cell, 17.69 Å³ per atom, 7.06 g/cm³", "Neighbours: Ag1 has 6 S (2 at 2.71 and 4 at 2.88 Å) and 4 Ag at 3.08 Å [AgS₆ octahedron, angles 80 to 100°]. Ag2 has 4 S (2 at 2.59 and 2 at 2.90 Å), 4 Cu (2 at 2.84 and 2 at 3.27 Å) and 6 Ag (2 at 3.04, 2 at 3.08 and 2 at 3.32 Å). Cu has 2 S at 2.15 Å (172° apart) and 8 Ag (4 at 2.84 and 4 at 3.27 Å). S has 1 Cu at 2.15 Å and 7 Ag at 2.59 to 2.90 Å. The shortest Cu–Cu distance is 3.71 Å.", "Formation energy: −0.131 eV per atom, from fcc Ag (space group Fm-3m), fcc Cu (space group Fm-3m) and orthorhombic S₈ (space group Fddd).", "Magnetism: no moments survive from a start with parallel spins.", "Band gap (r²SCAN+D4): 0.32 eV, indirect, from a point near k = (0, 0, 0.51) to Γ. At their nearest, the two edges' k-points lie 0.25 Å⁻¹ apart. The least direct gap is 0.36 eV, at Γ. Here k is in the reciprocal axes of the conventional cell."]}, "run_times": {"this_calculation": ["r²SCAN+D4 single point, 5 runs (24 atoms): from 9 s (3×3×3 k-mesh, light settings) to 74 s (128 k-points) on 4 vCPUs, summing to 2.5 min.", "r²SCAN+D4 relaxation, 2 runs (24 atoms, 75 k-points): 6 s (2 steps) and 14 s (9 steps) on 16 vCPUs (AMD EPYC).", "r²SCAN+D4 single point with band energies (24 atoms, 75 k-points, bands at 60 k-points): 12 s on 16 vCPUs (AMD EPYC).", "r²SCAN+D4 single point with band energies (24 atoms, 75 k-points, bands at 9 k-points): 24 s on 4 vCPUs (Intel Xeon).", "Together these used 20 vCPU-minutes."]}}